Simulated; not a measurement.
{"material": "amorphous Sb₁₈Te₈₂", "family": "chalcogenide glasses", "design": {"Ge": 0, "As": 0, "Sb": 18, "Si": 0, "Ga": 0, "chalcogens": {"Te": 100}}, "nominal_atomic_percent": {"Sb": 18, "Te": 82.0}, "method": "One small cell of this glass, which a learned potential quenched from the melt. r²SCAN-D3 in the DFT code relaxed the atoms without spin, in a cell whose volume the potential had set, and HSE06 was run on the result. A gap lies between a cell's highest filled and lowest empty levels at Γ. The gap without tail states leaves about four orbitals per hundred atoms out of each band. The formation energy is from the elements' crystals, with no correction. The quench is many orders of magnitude faster than any real melt's, and the glass has no hydrogen or pores, so a deposited film may be denser or lighter. This composition may crystallise or unmix when it is really melted. In tests r²SCAN-D3 lowered the potential's resting cells by 20 to 75 meV/atom, so the potential's structures are approximate. No glass with Sb and without Ge was compared with measurements. In such selenides this potential has given Sb four Se at 2.72 Å, where measured Ge–Ga–Sb–Se glasses have three at 2.58 Å, so this network may be its artefact.", "check_against_measurements": "None of these values has been checked against measurements.", "atoms_in_the_cell": {"Sb": 14, "Te": 64}, "shows_crystalline_order": false, "formation_energy_ev_per_atom": 0.059, "r2scan_gap_ev": 0.249, "r2scan_gap_without_tail_states_ev": 0.739, "hse06_gap_ev": 0.374, "hse06_gap_without_tail_states_ev": 0.996, "relaxation": {"converged": true, "steps": 20, "energy_change_ev": -2.692, "largest_force_left_ev_per_angstrom": 0.043}, "structure_from_the_learned_potential": {"cubic_cell_side_angstrom": 13.935, "positions_angstrom": {"Sb": [[3.425, 9.149, 11.337], [6.854, 8.99, 7.475], [8.553, 3.89, 5.141], [2.909, 2.831, 13.233], [0.685, 11.998, 12.904], [10.838, 8.431, 8.003], [0.194, 0.389, 2.502], [4.383, 11.288, 1.154], [10.28, 6.643, 2.435], [10.217, 4.238, 9.08], [8.791, 0.401, 7.818], [8.246, 6.839, 11.818], [6.928, 0.06, 2.772], [12.211, 2.322, 6.127]], "Te": [[9.771, 1.322, 4.832], [12.183, 8.69, 2.026], [1.846, 8.471, 1.122], [11.191, 1.43, 9.037], [0.862, 12.574, 9.591], [11.214, 7.413, 12.108], [3.979, 6.48, 9.968], [9.33, 12.301, 11.657], [13.321, 13.442, 5.387], [7.165, 11.739, 0.886], [11.792, 9.757, 10.355], [10.744, 2.632, 1.858], [4.509, 8.322, 0.153], [1.741, 4.382, 4.783], [2.863, 4.906, 2.311], [7.315, 9.654, 11.935], [4.435, 0.43, 1.281], [6.313, 3.027, 11.128], [11.022, 12.852, 1.395], [4.155, 3.882, 8.073], [2.775, 0.928, 3.615], [0.443, 4.206, 8.178], [3.336, 1.934, 10.541], [12.664, 5.672, 9.957], [1.777, 9.847, 8.851], [6.06, 6.852, 3.016], [1.991, 0.735, 6.418], [2.087, 11.108, 4.913], [5.828, 12.731, 5.44], [11.384, 4.55, 13.747], [5.818, 10.49, 9.671], [5.579, 9.483, 4.012], [12.953, 9.562, 6.377], [3.391, 7.531, 7.215], [5.924, 2.856, 3.923], [3.801, 11.246, 7.225], [11.076, 5.111, 6.293], [5.404, 5.467, 12.385], [9.063, 3.744, 11.932], [9.13, 10.668, 7.625], [13.77, 7.306, 4.992], [7.666, 3.035, 7.718], [12.25, 12.142, 8.59], [4.898, 5.504, 5.847], [10.9, 10.276, 0.144], [6.705, 4.011, 1.46], [2.54, 8.387, 4.341], [0.292, 5.071, 0.952], [13.184, 3.465, 3.554], [0.689, 8.932, 12.474], [0.548, 1.241, 13.506], [8.054, 6.756, 8.893], [7.509, 0.08, 10.462], [1.506, 5.187, 12.367], [8.073, 7.707, 1.034], [10.965, 11.932, 4.222], [8.142, 1.698, 0.582], [3.506, 12.059, 12.41], [0.954, 11.606, 1.844], [9.359, 7.819, 4.917], [11.325, 0.081, 12.551], [8.438, 10.248, 3.772], [4.905, 1.241, 6.798], [0.538, 1.895, 9.798]]}}, "structure_relaxed_by_dft": {"cubic_cell_side_angstrom": 13.935, "positions_angstrom": {"Sb": [[3.056, 9.239, 11.352], [6.397, 8.954, 7.536], [8.613, 3.438, 4.796], [3.12, 3.195, 13.292], [0.611, 12.251, 12.912], [10.537, 8.55, 8.118], [0.33, 0.385, 2.649], [4.298, 11.449, 0.938], [10.494, 6.56, 2.602], [10.315, 4.492, 8.923], [8.656, 0.179, 7.813], [8.044, 6.762, 11.529], [7.007, 13.795, 2.265], [12.182, 2.047, 6.206]], "Te": [[9.911, 0.873, 4.804], [12.227, 8.787, 2.173], [1.501, 8.436, 0.909], [11.104, 1.688, 9.086], [0.985, 12.729, 9.439], [10.8, 7.336, 12.019], [3.351, 6.399, 10.18], [9.427, 12.549, 11.367], [13.519, 13.364, 5.619], [7.109, 11.494, 0.582], [11.683, 9.978, 10.467], [10.748, 2.595, 1.93], [4.211, 8.441, 0.254], [2.129, 4.483, 4.606], [2.944, 5.201, 2.1], [7.891, 9.656, 11.53], [4.499, 0.464, 1.104], [6.413, 3.02, 11.127], [11.032, 12.968, 1.317], [4.045, 3.831, 8.421], [2.93, 0.704, 3.85], [0.311, 4.148, 8.085], [3.169, 1.931, 10.641], [12.681, 5.851, 9.705], [1.86, 10.067, 8.771], [6.529, 6.554, 2.914], [1.98, 1.2, 6.499], [2.732, 11.376, 4.677], [6.613, 13.029, 5.765], [11.255, 4.686, 0.047], [5.684, 10.193, 10.029], [5.799, 9.091, 3.918], [12.813, 9.863, 6.574], [3.432, 7.586, 7.547], [5.899, 2.823, 3.701], [4.485, 11.624, 6.986], [11.05, 4.904, 6.139], [5.19, 5.243, 12.485], [9.022, 3.794, 11.88], [8.787, 10.676, 7.718], [13.775, 7.474, 5.313], [7.601, 2.856, 7.45], [12.268, 12.263, 8.869], [4.574, 5.394, 6.049], [10.961, 10.311, 0.248], [6.806, 3.789, 1.208], [2.31, 8.537, 4.411], [0.12, 5.006, 1.094], [13.29, 3.122, 3.535], [0.248, 9.03, 12.338], [0.691, 1.245, 13.751], [7.83, 6.642, 8.634], [7.226, 0.03, 10.336], [1.236, 5.158, 12.448], [8.336, 7.56, 1.067], [11.46, 11.525, 4.721], [8.332, 1.549, 0.328], [3.395, 12.16, 12.236], [0.983, 11.411, 1.754], [9.417, 7.689, 5.167], [11.44, 0.124, 12.662], [8.399, 10.004, 3.982], [4.999, 1.594, 6.86], [0.363, 2.106, 9.959]]}}, "run_times": ["a learned potential's quench at 0.5 K/ps in LAMMPS, 4 melts to a run, 4 runs (400 atoms): 7,169 to 7,253 s each on 4 vCPUs (AMD EPYC).", "a learned potential's quench of 6 small cells in LAMMPS (79 atoms): 345 s on 4 vCPUs (AMD EPYC).", "r²SCAN-D3 relaxation, 6 runs (78 to 79 atoms): 245 to 632 s each on 16 vCPUs (AMD EPYC, Intel Xeon).", "r²SCAN-D3 single point, 6 runs (78 to 79 atoms): 10 to 37 s each on 16 vCPUs (AMD EPYC, Intel Xeon).", "HSE06 single point, 6 runs (78 to 79 atoms): 29 to 48 s each on 16 vCPUs (AMD EPYC)."]}